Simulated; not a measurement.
{"formula": "La2EuB2N4", "space_group": "Immm", "property": "band gap", "method": {"name": "HSE06, without phonons or spin–orbit coupling", "program": "dft", "known_error": "In our tests HSE06 left no gap in two magnets that are measured to have one of about 1 eV or more."}, "notes": ["The calculation keeps the crystal's symmetry, so it could miss a gap that needs orbitals or charges to order, or atoms to pair.", "The remaining notes are on the crystal's structure and ground state.", "r²SCAN puts Eu's filled 4f levels too high, which narrows the gap of a compound of divalent Eu or closes it, and its volume can be 5% too small.", "r²SCAN can choose the wrong magnetic order in a metal."], "caution": "The crystal's structure or ground state is in some doubt; see the notes after the results.", "structure": {"cell": {"a": 3.612, "b": 6.404, "c": 10.958}, "sites": [["La", "4i", 0, 0, 0.2986], ["Eu", "2b", 0, 0.5, 0.5], ["B", "4g", 0, 0.3525, 0], ["N", "8l", 0, 0.2464, 0.1176]], "relaxed_in": "r²SCAN", "starting_structure": "a calculated one, made by putting other elements into a structure from the Materials Project or the Crystallography Open Database and relaxing it with the learned potential PET-OMat"}, "values": {"band_gap_eV": 0.0}, "ground_state": {"method": "r²SCAN", "program": "dft", "energy_above_hull_meV_per_atom": 19, "band_gap_eV": 0.0, "magnetic_order": "ferromagnetic", "kind_of_order_is_decided_in_this_method": false}, "notes_on_the_results": {"notes": ["Neither spin has a gap at the Fermi level in HSE06.", "The remaining notes are on the crystal's structure and ground state.", "The magnetic order is undecided, since the lowest states are too close to rank with confidence."]}, "run_times": {"this_property": ["HSE06 single point with band energies, 2 runs (9 atoms, 135 k-points, bands at 11 k-points, spin-polarised): 66 to 75 s each on 16 vCPUs (Intel Xeon).", "PBEsol+U single point, 2 runs (9 atoms, 32 k-points, spin-polarised): 8 to 16 s each on 4 vCPUs (Intel Xeon).", "PBEsol+U search for the lowest filling of the orbitals (9 atoms, 32 k-points, spin-polarised, light settings): 12 s on 4 vCPUs (Intel Xeon).", "Together these used 40 vCPU-minutes."]}}